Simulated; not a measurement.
{"formula": "Sm(HSeO3)(SeO3)·2H2O", "space_group": "P2_12_12_1", "property": "relaxed structure and formation energy", "method": {"name": "r²SCAN+rVV10", "program": "our DFT code", "known_error": "On layered crystals in our tests, it missed measured formation enthalpies by 0.08 eV per atom and volumes by 1.9% on average. Its competing phases and elements may have used any of our builds. Put on one zero, their energies agreed within 0.13 meV per atom in nine of ten, but about one magnetic run in fifty ended in another state."}, "notes": ["DFT took every step of the relaxation. No distortion of lower symmetry was looked for, except any that an order of spins or orbitals brings, so the crystal may be unstable against one.", "The hull is built from a list of measured and predicted phases of these elements, in the same method. Most of those were relaxed by a learned potential and then loosely by DFT, which in a few left the potential's cell as it was.", "The formation energy leaves out zero-point energy, which matters with so much hydrogen.", "A label such as H1 counts that element's sites, in the structure's order.", "Sm is calculated as trivalent, with its 4f electrons held in the core, so their moment and levels are left out. Its PAW file is pslibrary's, regenerated with an added f projector that was set by agreement with VASP.", "Holding 4f in the core leaves false steps in formation energy from one lanthanide to the next. In our tests against measurement, and relative to La₂O₃, the sesquioxides in plain r²SCAN are bound too weakly by 0.4 eV for each Pr, 0.25 for Nd and 0.1 for Sm, and too strongly by up to 0.1 for Tb to Er and 0.2 for Tm. Gd's and Lu's, with 4f in the valence, are 0.15 and 0.2 too weak on that scale. The steps are smaller in alloys. The energy above the hull mostly cancels these steps. A frozen 4f shell overstates the lanthanides' contraction. In our r²SCAN tests against measured cells, insulators' volumes were typically 2% too large with Pr or Nd and 1 to 2% too small with Dy to Tm, against 0.5% too large with Y, La or Lu. Sm's empty 4f level may really lie below the conduction band, and narrow the gap.", "The gap in r²SCAN+rVV10 is usually too narrow, unless a real 4f level lies inside it."], "caution": "Some of these results are doubtful; see the notes after them.", "structure": {"cell": {"a": 6.717, "b": 6.994, "c": 16.062}, "sites": [["Sm", "4a", 0.124, 0.1637, 0.2184], ["H", "4a", -0.0469, 0.7154, 0.611], ["H", "4a", -0.0114, 0.9022, 0.9507], ["H", "4a", 0.0506, 0.473, 0.087], ["H", "4a", 0.1106, 0.2857, 0.0357], ["H", "4a", 0.2159, 0.0785, 0.9137], ["Se", "4a", 0.136, 0.368, 0.4237], ["Se", "4a", 0.1562, 0.3262, 0.7254], ["O", "4a", 0.0282, 0.8417, 0.7034], ["O", "4a", 0.0773, 0.9703, 0.1052], ["O", "4a", 0.0567, 0.2824, 0.5226], ["O", "4a", 0.1285, 0.355, 0.0882], ["O", "4a", 0.0972, 0.1398, 0.9358], ["O", "4a", 0.1321, 0.1568, 0.3719], ["O", "4a", 0.1918, 0.4883, 0.254], ["O", "4a", 0.1924, 0.8434, 0.2688]], "relaxed_in": "r²SCAN+rVV10", "before_relaxation": {"source": "a measured one from the Crystallography Open Database", "space_group": "P2_12_12_1", "cell": {"a": 6.667, "b": 7.031, "c": 16.426}, "sites": [["Sm", "4a", 0.1261, 0.1095, 0.2148], ["H", "4a", 0.026, 0.72, 0.5757], ["H", "4a", 0.03, 0.73, 0.974], ["H", "4a", 0.043, 0.412, 0.1003], ["H", "4a", 0.16, 0.204, 0.0553], ["H", "4a", 0.206, 0.278, 0.9602], ["Se", "4a", 0.1459, 0.3105, 0.4201], ["Se", "4a", 0.1549, 0.3857, 0.727], ["O", "4a", 0.024, 0.895, 0.7011], ["O", "4a", 0.083, 0.904, 0.0981], ["O", "4a", 0.085, 0.205, 0.5135], ["O", "4a", 0.11, 0.307, 0.0951], ["O", "4a", 0.111, 0.19, 0.9393], ["O", "4a", 0.146, 0.113, 0.3606], ["O", "4a", 0.189, 0.435, 0.2564], ["O", "4a", 0.192, 0.793, 0.2619]]}}, "values": {"formation_energy_eV_per_atom": -1.475, "energy_above_hull_meV_per_atom": 6, "band_gap_eV": 4.92, "gap_is_direct": false, "least_direct_gap_eV": 4.96, "density_g_per_cm3": 3.88, "volume_Å3_per_atom": 11.79, "magnetic_order_without_4f_moments": "none", "dimensions_of_bonding": 2, "is_polar": false, "nearest_neighbours_Å": {"H–O": 0.97, "Se–O": 1.67, "Sm–O": 2.29}, "neighbours": {"Sm": "8 O at 2.29 to 2.49 Å", "H1, H2, H3 and H4": "1 O at 0.98 to 0.99 Å, facing 1 O at 1.80 to 1.90 Å (O–H···O 156 to 175°)", "H5": "1 O at 0.97 Å, facing 1 O at 2.05 Å (O–H···O 152°)", "Se1 and Se2": "3 O at 1.67 to 1.78 Å [SeO₃ trigonal pyramid]", "O1, O2 and O6": "1 Se at 1.67 to 1.70 Å and 1 Sm at 2.29 to 2.47 Å", "O3": "1 H at 0.99 Å and 1 Se at 1.78 Å", "O4": "2 H at 0.98 Å (110° apart) and 1 Sm at 2.48 Å", "O5": "2 H at 0.97 and 0.98 Å (104° apart)", "O7 and O8": "1 Se at 1.71 Å and 2 Sm at 2.39 to 2.49 Å"}, "lowest_mixture_of_other_formulas": [{"formula": "H2O", "space_group": "R-3", "share_of_atoms": 0.469, "formation_energy_eV_per_atom": -1.067, "structure_is_from": "the Materials Project"}, {"formula": "Sm2(Se2O5)2(SeO3)", "space_group": "P2_1/c", "share_of_atoms": 0.312, "formation_energy_eV_per_atom": -1.688, "structure_is_from": "the Materials Project"}, {"formula": "Sm2(SeO3)3", "space_group": "P-1", "share_of_atoms": 0.219, "formation_energy_eV_per_atom": -2.075, "structure_is_from": "the Materials Project"}], "energy_above_that_mixture_meV_per_atom": 6, "lower_form_from_a_second_start": {"space_group": "P2_12_12_1", "cell": {"a": 6.668, "b": 6.985, "c": 15.981}, "sites": [["Sm", "4a", 0.1245, 0.1171, 0.215], ["H", "4a", -0.0504, 0.7508, 0.6063], ["H", "4a", -0.1947, 0.67, 0.9506], ["H", "4a", 0.0215, 0.4264, 0.0946], ["H", "4a", 0.0999, 0.2596, 0.0339], ["H", "4a", 0.179, 0.0746, 0.9163], ["Se", "4a", 0.1326, 0.3208, 0.4258], ["Se", "4a", 0.1546, 0.3788, 0.7268], ["O", "4a", 0.0271, 0.8888, 0.6998], ["O", "4a", 0.0982, 0.9042, 0.0966], ["O", "4a", 0.0671, 0.2089, 0.5212], ["O", "4a", 0.1036, 0.3109, 0.092], ["O", "4a", 0.0839, 0.1654, 0.9398], ["O", "4a", 0.1462, 0.1201, 0.366], ["O", "4a", 0.1885, 0.4403, 0.2588], ["O", "4a", 0.1937, 0.7969, 0.2654]]}}, "measured": ["The calculation began from the structure of COD 2010028 (doi:10.1107/S0108270194002428).", "Measured: volume 12.03 Å³/atom (293 K, diffraction)."], "notes_on_the_results": {"notes": ["The crystal's relaxation moved far from the starting structure.", "Through its 8 O, Sm shares edges with 2 Sm and 1 Se, and corners with 5 Se. Through its 3 O, Se1 shares corners with 2 Sm. Through its 3 O, Se2 shares an edge with 1 Sm, and corners with 3 Sm.", "The strongest bonds, judged by their lengths, form layers and separate H₂O groups, and the shortest contact between those is H–O at 1.80 Å. Between atoms other than H it is O–O at 2.78 Å.", "Started from a learned potential's guess instead, DFT relaxes the crystal into another form, with space group P2_12_12_1 and 11.63 Å³ per atom, which is 16 meV per atom lower, and which the energy above the hull doesn't count.", "Neighbours in that form: Sm has 8 O at 2.34 to 2.49 Å. H1, H3 and H5 have 1 O at 0.97 to 0.98 Å, and face 1 O at 1.85 to 1.96 Å (O–H···O 162 to 176°). H2 and H4 have 1 O at 0.99 to 1.00 Å, and face 1 O at 1.65 to 1.66 Å (O–H···O 177°). Se1 and Se2 have 3 O at 1.68 to 1.77 Å [SeO₃ trigonal pyramid]. O1 and O6 have 1 Se at 1.69 to 1.70 Å and 1 Sm at 2.34 to 2.42 Å. O2 has 1 H at 1.66 Å on another atom, 1 Se at 1.68 Å and 1 Sm at 2.41 Å. O3 has 1 H at 1.00 Å and 1 Se at 1.77 Å. O4 has 2 H at 0.98 and 0.99 Å (109° apart) and 1 Sm at 2.39 Å. O5 has 2 H at 0.97 Å (105° apart). O7 and O8 have 1 Se at 1.71 to 1.72 Å and 2 Sm at 2.40 to 2.49 Å.", "In that form the strongest bonds, judged by their lengths, form layers and separate H₂O groups, and the shortest contact between those is H–O at 1.65 Å. Between atoms other than H it is O–O at 2.64 Å.", "The other values and the later notes are of the crystal, and not of that form.", "The formation energy is relative to rhombohedral Sm, H₂ molecules, trigonal Se and O₂ molecules.", "No moments survive from a start with parallel spins.", "The band gap is indirect, from Γ to the zone-boundary point k = (0, 0.5, 0.5). The least direct gap lies at a point near k = (0, 0.39, 0.08). Here k is in the reciprocal axes of the conventional cell."]}, "run_times": {"relaxation_and_ground_state": ["The learned potential PET-OMat, first guess at the structure, which DFT may not use (64 atoms): 42 s on 4 vCPUs (AMD EPYC).", "Our DFT code, r²SCAN+rVV10 single point, 2 runs (64 atoms, spin-polarised): 35 s (18 k-points) and 46 s (12 k-points) on 16 vCPUs (Intel Xeon).", "Our DFT code, r²SCAN+rVV10 relaxation, 6 runs (64 atoms): from 14 s (18 k-points, 2 steps) to 59 s (8 k-points, 16 steps) on 16 vCPUs (AMD EPYC), summing to 3.8 min.", "Our DFT code, r²SCAN+rVV10 single point with band energies, 3 runs (64 atoms, 18 k-points): from 26 s (bands at 23 k-points) to 2.4 min (bands at 37 k-points) on 16 vCPUs, summing to 3.3 min.", "Together these used 2.3 vCPU-hours."]}}